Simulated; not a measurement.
{"material": "amorphous Si₀.₈Al₀.₂O₁.₉ on monolayer MoSe₂", "family": "amorphous insulators on monolayer channels", "design": {"channel": "MoSe2", "host": "Si", "guest": "Al", "share": 0.2, "nitrogen": 0}, "what": "one cell of amorphous Si₀.₈Al₀.₂O₁.₉", "formula": "Al8O76Si32", "method": "Quenched from the melt with the learned potential PET-MAD, which also gave the vibrations, and relaxed with its cell in r²SCAN (our DFT code). The gap with vibrations is from one snapshot, so its difference from the gap at rest is noisy. A gap is at Γ. It passes over one filled level for every 20 anions, and up to as many empty ones that are spread over fewer than ten atoms. The optical permittivity is from r²SCAN in VASP.", "check_against_measurements": {"summary": "This method failed its check, against 20 barriers for holes by photoemission on MoS₂ and WS₂ of one or more layers. A change of insulator was 1.31 eV off (root mean square), where 0.5 was allowed and predicting no change gives 1.28. The values were 1.0 eV off, and the worst, one each of TiO₂ and ZnO, 2.5 eV. Three changes of channel on silica were 0.95 eV off, against 0.57. Six conduction edges by internal photoemission were from 0.4 eV too low to 1.4 eV too high. These figures are from before hydrogen was tethered to the anions in the melt. The channel's gap, which the barrier for electrons subtracts, is unchecked, as are the density, the permittivity and the bonds.", "properties": {}}, "caveats": ["By our own rule, a cell is partly crystallised if its cations' strongest Bragg peak is over half a perfect crystal's. Glassy ones have 0.15 to 0.4 of it, and some lie between.", "The hybrid's gaps of these glasses can miss those of real films by about 2 eV either way. Silica's is 9.9 eV against a measured 8.9 (Afanas'ev and Stesmans, 2000)."], "quench_ps": 13.8, "partly_crystallised": false, "density_g_cm3": 2.328, "optical_permittivity_zz": 2.241, "gap_ev": {"r2scan": 5.43, "hse06": 6.562, "dielectric_dependent_pbe0": 9.377, "dielectric_dependent_pbe0_with_vibrations": 8.817}, "cations": {"Al": {"anions_around": 4.25, "median_bond_angstrom": 1.762}, "Si": {"anions_around": 4.031, "median_bond_angstrom": 1.616}}, "largest_force_left_ev_angstrom": 0.062, "structure_from_learned_potential": {"lattice_angstrom": [[11.901, 0.0, 0.0], [0.0, 11.901, 0.0], [0.0, 0.0, 11.901]], "sites_fractional": [["O", 0.6457, 0.9606, 0.1656], ["O", 0.1907, 0.8535, 0.5572], ["O", 0.7717, 0.6707, 0.6062], ["O", 0.3443, 0.9437, 0.6809], ["Si", 0.0736, 0.1492, 0.9265], ["Si", 0.1062, 0.9256, 0.3055], ["Al", 0.6087, 0.8327, 0.9134], ["Si", 0.8191, 0.6066, 0.3181], ["O", 0.4967, 0.104, 0.0823], ["O", 0.0542, 0.8585, 0.8071], ["O", 0.9916, 0.2959, 0.6576], ["Si", 0.9165, 0.2133, 0.1254], ["O", 0.6092, 0.5036, 0.7035], ["O", 0.288, 0.4257, 0.1771], ["Al", 0.6942, 0.6221, 0.718], ["Si", 0.048, 0.7509, 0.8866], ["Al", 0.9206, 0.2207, 0.5517], ["O", 0.4206, 0.547, 0.0993], ["O", 0.3866, 0.5287, 0.5366], ["Si", 0.3574, 0.9884, 0.3583], ["O", 0.0882, 0.8223, 0.2161], ["Si", 0.0513, 0.1685, 0.3346], ["O", 0.3326, 0.5892, 0.7531], ["Si", 0.7378, 0.0207, 0.8151], ["O", 0.2836, 0.8346, 0.1124], ["O", 0.395, 0.9165, 0.4683], ["Si", 0.4073, 0.4024, 0.4908], ["O", 0.0696, 0.2743, 0.8757], ["O", 0.5251, 0.4825, 0.2726], ["O", 0.636, 0.1663, 0.5108], ["O", 0.7984, 0.1416, 0.1228], ["O", 0.9221, 0.7188, 0.9083], ["O", 0.0165, 0.0706, 0.8335], ["Si", 0.8505, 0.4681, 0.8788], ["O", 0.8213, 0.1523, 0.6372], ["O", 0.9661, 0.562, 0.6289], ["O", 0.3711, 0.2497, 0.9636], ["O", 0.6788, 0.9587, 0.9161], ["O", 0.9569, 0.2258, 0.253], ["Si", 0.1683, 0.7622, 0.1263], ["Si", 0.7604, 0.0414, 0.2077], ["Si", 0.0561, 0.8728, 0.5462], ["O", 0.7315, 0.1, 0.3266], ["Si", 0.2689, 0.6184, 0.8691], ["O", 0.8962, 0.6375, 0.4246], ["O", 0.3057, 0.3194, 0.5454], ["O", 0.7098, 0.4285, 0.1605], ["O", 0.6495, 0.0467, 0.7098], ["Si", 0.6888, 0.2574, 0.8578], ["O", 0.0037, 0.1511, 0.0424], ["Si", 0.3251, 0.8648, 0.5727], ["Si", 0.3226, 0.6195, 0.616], ["Si", 0.3091, 0.1651, 0.8764], ["O", 0.644, 0.3046, 0.3312], ["O", 0.2443, 0.5207, 0.9611], ["O", 0.3523, 0.1186, 0.3879], ["O", 0.7108, 0.766, 0.0286], ["O", 0.8473, 0.9503, 0.775], ["Si", 0.3534, 0.8328, 0.9971], ["Al", 0.7522, 0.8214, 0.1612], ["O", 0.9765, 0.7697, 0.5834], ["Si", 0.283, 0.5358, 0.0937], ["O", 0.6361, 0.2718, 0.7204], ["Si", 0.8375, 0.4572, 0.1257], ["O", 0.0704, 0.0493, 0.2669], ["O", 0.3825, 0.3608, 0.3642], ["O", 0.7658, 0.148, 0.8605], ["O", 0.8991, 0.3433, 0.0845], ["Si", 0.9818, 0.9645, 0.7593], ["O", 0.1612, 0.2466, 0.3359], ["O", 0.7219, 0.5192, 0.3605], ["O", 0.7655, 0.7133, 0.255], ["Si", 0.394, 0.9486, 0.8056], ["Si", 0.6889, 0.1523, 0.6334], ["O", 0.9736, 0.4505, 0.8285], ["O", 0.0335, 0.8954, 0.4154], ["Al", 0.2891, 0.2476, 0.3975], ["O", 0.4818, 0.8768, 0.0434], ["O", 0.111, 0.7652, 0.0038], ["O", 0.2577, 0.2199, 0.7654], ["O", 0.3438, 0.7078, 0.9403], ["Si", 0.6502, 0.432, 0.285], ["Al", 0.7832, 0.6825, 0.924], ["Si", 0.0445, 0.348, 0.7668], ["Al", 0.2901, 0.3389, 0.6945], ["Si", 0.8987, 0.6584, 0.5604], ["Si", 0.4857, 0.232, 0.0327], ["O", 0.3007, 0.9113, 0.9014], ["O", 0.2397, 0.9303, 0.326], ["O", 0.4943, 0.8624, 0.8248], ["O", 0.4277, 0.3736, 0.7353], ["Si", 0.511, 0.9812, 0.1373], ["O", 0.6682, 0.7228, 0.8293], ["O", 0.2031, 0.1137, 0.9469], ["Si", 0.4294, 0.435, 0.1868], ["O", 0.2048, 0.6329, 0.1505], ["O", 0.7939, 0.5702, 0.8149], ["O", 0.771, 0.3611, 0.8749], ["O", 0.1919, 0.6142, 0.5897], ["O", 0.4429, 0.9666, 0.2519], ["Al", 0.0977, 0.563, 0.6853], ["O", 0.5299, 0.3692, 0.5424], ["O", 0.822, 0.2746, 0.4543], ["O", 0.1343, 0.6524, 0.8206], ["O", 0.8377, 0.5293, 0.0051], ["Si", 0.7139, 0.214, 0.4043], ["O", 0.41, 0.0797, 0.8393], ["O", 0.8404, 0.9331, 0.2006], ["Si", 0.5477, 0.3886, 0.6771], ["O", 0.019, 0.9755, 0.6293], ["O", 0.8923, 0.5352, 0.222], ["O", 0.5892, 0.2576, 0.9467], ["O", 0.0104, 0.1506, 0.4612], ["O", 0.3776, 0.7407, 0.5957], ["O", 0.1578, 0.4233, 0.724], ["O", 0.4846, 0.3211, 0.134]]}, "structure_after_r2scan": {"lattice_angstrom": [[11.896, 0.191, 0.056], [0.191, 12.044, -0.338], [0.056, -0.338, 11.614]], "sites_fractional": [["O", 0.6514, 0.9667, 0.1672], ["O", 0.1887, 0.8435, 0.5433], ["O", 0.775, 0.6744, 0.6087], ["O", 0.3332, 0.9346, 0.6843], ["Si", 0.0782, 0.1452, 0.9195], ["Si", 0.0998, 0.9422, 0.3051], ["Al", 0.6106, 0.8289, 0.9126], ["Si", 0.8111, 0.6067, 0.3256], ["O", 0.5025, 0.1062, 0.0812], ["O", 0.0391, 0.8321, 0.8009], ["O", 0.9744, 0.3286, 0.6464], ["Si", 0.9141, 0.2207, 0.1224], ["O", 0.6185, 0.4959, 0.695], ["O", 0.2723, 0.4251, 0.177], ["Al", 0.7012, 0.6129, 0.7142], ["Si", 0.0479, 0.7395, 0.8933], ["Al", 0.9116, 0.2345, 0.5507], ["O", 0.4188, 0.5389, 0.1314], ["O", 0.3982, 0.5311, 0.5234], ["Si", 0.3557, 0.9971, 0.3618], ["O", 0.0921, 0.829, 0.2226], ["Si", 0.0445, 0.1775, 0.3289], ["O", 0.3416, 0.5921, 0.7467], ["Si", 0.7329, 0.0164, 0.8091], ["O", 0.291, 0.8332, 0.1221], ["O", 0.3882, 0.9141, 0.4629], ["Si", 0.4134, 0.4041, 0.4773], ["O", 0.0657, 0.2393, 0.8274], ["O", 0.5079, 0.4786, 0.3099], ["O", 0.6379, 0.1656, 0.503], ["O", 0.8172, 0.1266, 0.1122], ["O", 0.9283, 0.7007, 0.9294], ["O", 0.0144, 0.038, 0.8707], ["Si", 0.8475, 0.4602, 0.8768], ["O", 0.8225, 0.1567, 0.634], ["O", 0.9753, 0.5801, 0.6401], ["O", 0.376, 0.2493, 0.9631], ["O", 0.6748, 0.9547, 0.9087], ["O", 0.9522, 0.2445, 0.2532], ["Si", 0.1743, 0.7665, 0.1292], ["Si", 0.7724, 0.0383, 0.2015], ["Si", 0.0554, 0.8774, 0.5444], ["O", 0.7466, 0.109, 0.3203], ["Si", 0.2811, 0.6164, 0.8707], ["O", 0.9006, 0.6281, 0.426], ["O", 0.3091, 0.3309, 0.5381], ["O", 0.682, 0.4478, 0.1633], ["O", 0.6532, 0.0431, 0.6966], ["Si", 0.6853, 0.2564, 0.8574], ["O", 0.0197, 0.1863, 0.0399], ["Si", 0.3207, 0.8599, 0.5662], ["Si", 0.3284, 0.6195, 0.6083], ["Si", 0.3193, 0.1647, 0.8688], ["O", 0.6465, 0.3089, 0.3238], ["O", 0.2661, 0.5187, 0.9588], ["O", 0.3583, 0.1246, 0.4062], ["O", 0.7127, 0.767, 0.0333], ["O", 0.8458, 0.9469, 0.7676], ["Si", 0.3602, 0.8325, 0.003], ["Al", 0.7533, 0.8176, 0.1706], ["O", 0.9711, 0.7804, 0.5708], ["Si", 0.286, 0.5333, 0.1002], ["O", 0.63, 0.2665, 0.7183], ["Si", 0.8109, 0.4591, 0.1247], ["O", 0.0506, 0.0557, 0.2559], ["O", 0.3708, 0.3561, 0.3492], ["O", 0.7575, 0.1432, 0.8602], ["O", 0.8645, 0.3396, 0.0816], ["Si", 0.981, 0.9502, 0.7697], ["O", 0.1615, 0.2394, 0.3283], ["O", 0.7129, 0.5269, 0.3723], ["O", 0.76, 0.7164, 0.2687], ["Si", 0.3955, 0.9401, 0.8064], ["Si", 0.6904, 0.1491, 0.6272], ["O", 0.9791, 0.4352, 0.8559], ["O", 0.0293, 0.9205, 0.4195], ["Al", 0.2834, 0.2472, 0.3997], ["O", 0.4891, 0.878, 0.0441], ["O", 0.1195, 0.776, 0.0036], ["O", 0.2796, 0.2189, 0.7538], ["O", 0.3545, 0.7068, 0.9433], ["Si", 0.6384, 0.4399, 0.2968], ["Al", 0.7856, 0.6724, 0.9297], ["Si", 0.0423, 0.348, 0.7605], ["Al", 0.297, 0.3409, 0.6927], ["Si", 0.9034, 0.6646, 0.5633], ["Si", 0.4868, 0.2339, 0.039], ["O", 0.3068, 0.9108, 0.91], ["O", 0.2317, 0.9616, 0.3248], ["O", 0.4975, 0.853, 0.8175], ["O", 0.431, 0.3827, 0.7332], ["Si", 0.5173, 0.9879, 0.1379], ["O", 0.6705, 0.7096, 0.8342], ["O", 0.2103, 0.1186, 0.9341], ["Si", 0.411, 0.4252, 0.2162], ["O", 0.2041, 0.6373, 0.1486], ["O", 0.8069, 0.561, 0.8047], ["O", 0.7692, 0.3564, 0.8616], ["O", 0.1987, 0.6048, 0.5839], ["O", 0.4433, 0.9764, 0.2518], ["Al", 0.1087, 0.5605, 0.6847], ["O", 0.5307, 0.361, 0.5326], ["O", 0.8112, 0.2896, 0.4603], ["O", 0.1429, 0.6428, 0.8265], ["O", 0.814, 0.5272, 0.0039], ["Si", 0.7135, 0.2215, 0.4009], ["O", 0.4176, 0.0703, 0.8378], ["O", 0.8458, 0.9244, 0.2009], ["Si", 0.5506, 0.3863, 0.6711], ["O", 0.032, 0.9754, 0.6451], ["O", 0.8771, 0.5303, 0.2212], ["O", 0.5917, 0.2659, 0.9561], ["O", 0.0074, 0.1644, 0.4593], ["O", 0.3774, 0.7382, 0.5852], ["O", 0.1583, 0.4187, 0.7244], ["O", 0.477, 0.3181, 0.1497]]}, "run_times": ["r²SCAN and HSE06 on the channel in our DFT code, 2 runs (3 to 12 atoms): 10 to 58 s each on 16 vCPUs (AMD EPYC).", "melt, quench and vibrations of the glass with PET-MAD, 6 runs (116 atoms): 2,184 to 2,346 s each on 4 vCPUs (AMD EPYC).", "r²SCAN relaxation of the glass in our DFT code, 6 runs (116 atoms): 107 to 225 s each on 16 vCPUs (AMD EPYC, Intel Xeon).", "levels of the glass in our DFT code, once with HSE06 and twice with dielectric-dependent PBE0, 6 runs (116 atoms): 189 to 423 s each on 16 vCPUs (AMD EPYC).", "melt and quench of the film with PET-MAD, 16 runs (157 atoms): 2,177 to 3,056 s each on 4 vCPUs (AMD EPYC).", "relaxation of the sheet on the film with PET-MAD and D3, 16 runs (193 atoms): 630 to 1,792 s each on 4 vCPUs (AMD EPYC).", "r²SCAN+rVV10 relaxation of the stack in our DFT code, 16 runs (193 atoms): 75 to 249 s each on 16 vCPUs (AMD EPYC, Intel Xeon)."]}